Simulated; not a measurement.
{"formula": "NH4InBr3", "space_group": "P-1", "property": "relaxed structure and formation energy", "method": {"name": "r²SCAN+rVV10", "program": "dft", "known_error": "On molecular and organic crystals with hydrogen in our tests, none with a Hubbard U, it put 14 formation energies 0.1 eV per atom below their measured enthalpies, and made volumes 5% too small, on average. Its competing phases and elements may have used any of our builds. Put on one zero, their energies agreed within 0.13 meV per atom in nine of ten, but about one magnetic run in fifty ended in another state."}, "notes": ["The hull is built from a list of measured and predicted phases of these elements, in the same method. Most of those were relaxed by a learned potential and then loosely by DFT, which in a few left the potential's cell as it was.", "The formation energy leaves out zero-point energy, which matters with so much hydrogen, and in our tests those of compounds rich in N–H bonds lay 0.06 to 0.19 eV per atom below their measured enthalpies.", "A label such as N1 counts that element's sites, in the structure's order.", "Our list of phases has no other structure of this formula, so none was compared.", "The gap in r²SCAN+rVV10 is typically 20 to 30% too narrow, by our tests."], "values": {"formation_energy_eV_per_atom": -0.682, "energy_above_hull_meV_per_atom": 24, "cohesive_energy_eV_per_atom": 3.04, "band_gap_eV": 2.03, "gap_is_direct": false, "least_direct_gap_eV": 2.32, "density_g_per_cm3": 3.32, "volume_Å3_per_atom": 20.69, "magnetic_order": "none", "dimensions_of_bonding": 1, "is_polar": false, "nearest_neighbours_Å": {"N–H": 1.03, "H–Br": 2.4, "In–Br": 2.67}, "neighbours": {"N1 and N2": "4 H at 1.03 Å", "H1, H2, H3, H6, H7 and H8": "1 N at 1.03 Å, facing 1 Br at 2.40 to 2.47 Å (N–H···Br 155 to 174°)", "H4 and H5": "1 N at 1.03 Å, facing 1 Br at 2.56 to 2.74 Å (N–H···Br 131 to 159°)", "In1": "6 Br at 3.16 to 3.32 Å", "In2": "6 Br at 2.67 to 2.73 Å [InBr₆ octahedron, angles 87 to 95°]", "Br1": "2 H at 2.46 and 2.47 Å (bonded to other atoms) and 2 In at 2.68 and 3.32 Å (In–Br–In 83°)", "Br2, Br3, Br4, Br5 and Br6": "1 H at 2.40 to 2.56 Å (bonded to another atom) and 2 In (1 at 2.67 to 2.73 and 1 at 3.16 to 3.30 Å) (In–Br–In 80 to 84°)"}, "shortest_distances_of_other_pairs_Å": {"In–In": 3.9}, "lowest_mixture_of_other_formulas": [{"formula": "NH4Br", "space_group": "P-43m", "share_of_atoms": 0.667, "formation_energy_eV_per_atom": -0.6, "structure_is_from": "the Materials Project"}, {"formula": "InBr3", "space_group": "C2/m", "share_of_atoms": 0.185, "formation_energy_eV_per_atom": -1.007, "structure_is_from": "the Materials Project"}, {"formula": "In7Br9", "space_group": "Pa-3", "share_of_atoms": 0.148, "formation_energy_eV_per_atom": -0.812, "structure_is_from": "the Materials Project"}], "energy_above_that_mixture_meV_per_atom": 24}, "structure": {"cell": {"a": 7.507, "b": 7.904, "c": 12.682, "alpha": 98.03, "beta": 90.11, "gamma": 90.98}, "sites": [["N", "2i", 0.2344, 0.3912, 0.1004], ["N", "2i", 0.2556, 0.7485, 0.4453], ["H", "2i", 0.1498, 0.6647, 0.4278], ["H", "2i", 0.1688, 0.3328, 0.0332], ["H", "2i", 0.1738, 0.3638, 0.1688], ["H", "2i", 0.2112, 0.8654, 0.4793], ["H", "2i", 0.23, 0.5209, 0.1002], ["H", "2i", 0.3225, 0.7605, 0.3757], ["H", "2i", 0.3404, 0.6994, 0.4972], ["H", "2i", 0.3665, 0.3571, 0.0985], ["In", "2i", 0.2609, 0.9307, 0.7508], ["In", "2i", 0.271, 0.4209, 0.7386], ["Br", "2i", 0.0022, 0.5932, 0.6664], ["Br", "2i", 0.0421, 0.2536, 0.8545], ["Br", "2i", 0.2223, 0.1787, 0.5647], ["Br", "2i", 0.3124, 0.6554, 0.9151], ["Br", "2i", 0.4567, 0.7664, 0.2042], ["Br", "2i", 0.4951, 0.3918, 0.3564]], "relaxed_in": "r²SCAN+rVV10", "before_relaxation": {"source": "a calculated one from the Alexandria database", "space_group": "P1", "cell": {"a": 7.885, "b": 8.064, "c": 13.57, "alpha": 96.64, "beta": 90.27, "gamma": 90.92}, "sites": [["N", "1a", 0, 0, 0], ["N", "1a", 0.0036, 0.3819, 0.348], ["N", "1a", 0.5095, 0.0974, 0.5225], ["N", "1a", 0.5256, 0.4535, 0.8656], ["H", "1a", 0.007, 0.8767, 0.9699], ["H", "1a", 0.0513, 0.0747, 0.9494], ["H", "1a", 0.0687, 0.0186, 0.0666], ["H", "1a", 0.1305, 0.4199, 0.3461], ["H", "1a", 0.3836, 0.1367, 0.5266], ["H", "1a", 0.4473, 0.4964, 0.8124], ["H", "1a", 0.459, 0.4454, 0.9312], ["H", "1a", 0.5089, 0.9708, 0.525], ["H", "1a", 0.5643, 0.121, 0.4554], ["H", "1a", 0.5662, 0.3358, 0.837], ["H", "1a", 0.5806, 0.1526, 0.5828], ["H", "1a", 0.6339, 0.5284, 0.8771], ["H", "1a", 0.8722, 0.0274, 0.0127], ["H", "1a", 0.9363, 0.416, 0.2874], ["H", "1a", 0.9479, 0.4297, 0.4145], ["H", "1a", 0.9994, 0.2534, 0.3438], ["In", "1a", 0.0157, 0.3456, 0.6943], ["In", "1a", 0.0159, 0.8309, 0.6812], ["In", "1a", 0.4979, 0.238, 0.1825], ["In", "1a", 0.4996, 0.7314, 0.1887], ["Br", "1a", 0.0885, 0.1215, 0.5312], ["Br", "1a", 0.2005, 0.1632, 0.8097], ["Br", "1a", 0.2223, 0.0406, 0.2189], ["Br", "1a", 0.2942, 0.5317, 0.661], ["Br", "1a", 0.2948, 0.4171, 0.0731], ["Br", "1a", 0.4282, 0.457, 0.3468], ["Br", "1a", 0.572, 0.0122, 0.0237], ["Br", "1a", 0.6977, 0.0651, 0.3013], ["Br", "1a", 0.7403, 0.1485, 0.7336], ["Br", "1a", 0.7709, 0.4295, 0.1409], ["Br", "1a", 0.8143, 0.5036, 0.5729], ["Br", "1a", 0.9375, 0.5841, 0.8543]]}}, "notes_on_the_results": {"notes": ["DFT reaches this structure both by itself and after a learned potential has taken the relaxation's first steps. No distortion of lower symmetry was looked for, except any that an order of spins or orbitals brings, so the crystal may be unstable against one.", "The crystal's relaxation began in space group P1 with 36 atoms in the primitive cell, and ended within 0.03 Å of the higher symmetry of space group P-1.", "Through its 6 Br, each In shares faces with 2 In. That count leaves out N.", "The strongest bonds, judged by their lengths, form chains and separate NH₄ groups, and the shortest contact between those is H–Br at 2.40 Å. Between atoms other than H it is N–Br at 3.40 Å.", "The formation energy is relative to N₂ molecules, H₂ molecules, fcc In and solid Br₂.", "No moments survive from a start with parallel spins.", "The band gap is indirect, from the zone-boundary point k = (0.5, −0.5, 0.5) to Γ. The least direct gap lies at Γ. Here k is in the reciprocal axes of the conventional cell."]}, "run_times": {"relaxation_and_ground_state": ["The learned potential PET-MAD, first guess at the structure, which DFT may not use (36 atoms): 36 s on 4 vCPUs (AMD EPYC).", "r²SCAN+rVV10 single point, 2 runs (36 atoms, 12 k-points, spin-polarised): 17 to 23 s each on 16 vCPUs (Intel Xeon).", "r²SCAN+rVV10 relaxation, 5 runs (36 atoms): from 10 s (12 k-points, 2 steps) to 44 s (60 k-points, 2 steps) on 16 vCPUs (Intel Xeon), summing to 2.5 min.", "r²SCAN+rVV10 single point with band energies, 3 runs (36 atoms, 18 k-points): from 19 s (bands at 15 k-points) to 37 s (bands at 95 k-points) on 16 vCPUs, summing to 77 s.", "Together these used 74 vCPU-minutes."]}}